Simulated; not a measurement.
{"formula": "KPbInCl6", "space_group": "P-31c", "property": "orbital make-up of the electronic states", "method": {"name": "r²SCAN+rVV10, with Löwdin's projections of the states", "program": "our DFT code", "known_error": "In our tests on 61 crystals, our DFT code and VASP agreed within 0.05 eV on a centre and 1 point on a share nine times in ten, but another choice of orbitals often changes a share by 10 to 60% of itself, and typically moves a centre by 0.1 eV, or by 0.3 for an early metal's d and 0.7 for a metal's p."}, "notes": ["Our DFT code projects the states on free atoms' orbitals, made orthogonal by Löwdin's method, and our own script averages over energy, so counts and shares are approximate.", "A shell's centre is the mean energy of the middle 80% of its filled states, over all its element's atoms, and its marks are the means around their 10% and 90% points. Its count includes its share of the bonds, so a formally empty shell has one too.", "Energies are from the valence-band top, and states are counted down to −17 eV. A shell may have gaps between its marks, so its centre is a mean and needn't be a level. Weight in a distant band can pull a mark far out, and the centre too.", "The shares of the highest filled and the lowest empty state are means over any states that are degenerate with them. Those within 0.3 eV can differ, since a flatter band nearby can outweigh that state.", "The rest of the states lies in shells that aren't named, such as most elements' outer s, or in no orbital, as between the atoms. Most metals' empty p shells aren't projected on, so their neighbours' counts and shares take in part of that weight.", "These states are calculated without spin–orbit coupling, which would split In 5p and Pb 6p.", "The remaining notes are on the crystal's structure and ground state.", "Without spin–orbit coupling, the gap in r²SCAN+rVV10 of a halide of Tl or Pb is typically about 10% too narrow."], "structure": {"cell": {"a": 7.13, "c": 12.487}, "sites": [["K", "2b", 0, 0, 0], ["Pb", "2c", "1/3", "2/3", 0.25], ["In", "2d", "2/3", "1/3", 0.25], ["Cl", "12i", 0.0383, 0.3844, 0.632]], "relaxed_in": "r²SCAN+rVV10", "starting_structure": "a calculated one from the Alexandria database"}, "values": {"filled_shells": {"K 3p": {"electrons_per_atom": 6.0, "centre_eV": -11.47, "lower_mark_eV": -11.5, "upper_mark_eV": -11.4}, "Pb 6s": {"electrons_per_atom": 2.0, "centre_eV": -5.54, "lower_mark_eV": -6.8, "upper_mark_eV": 0.0}, "Pb 6p": {"electrons_per_atom": 1.2, "centre_eV": null, "lower_mark_eV": null, "upper_mark_eV": -1.5}, "In 5s": {"electrons_per_atom": 0.8, "centre_eV": -6.22, "lower_mark_eV": -14.4, "upper_mark_eV": -4.7}, "In 5p": {"electrons_per_atom": 1.4, "centre_eV": null, "lower_mark_eV": null, "upper_mark_eV": -2.6}, "Cl 3p": {"electrons_per_atom": 5.5, "centre_eV": -1.56, "lower_mark_eV": -3.3, "upper_mark_eV": -0.6}}, "shares_within_0.3_eV_of_the_valence_band_top_percent": {"Cl 3p": 79, "Pb 6s": 20, "the rest": 1}, "shares_within_0.3_eV_of_the_conduction_band_bottom_percent": {"In 5s": 51, "Cl 3p": 35, "Pb 6p": 1, "the rest": 12}, "shares_of_the_highest_filled_state_percent": {"Cl 3p": 79, "Pb 6s": 20, "the rest": 1}, "shares_of_the_lowest_empty_state_percent": {"In 5s": 47, "Cl 3p": 31, "Pb 6s": 1, "the rest": 21}}, "ground_state": {"method": "r²SCAN+rVV10", "program": "our DFT code", "energy_above_hull_meV_per_atom": 33, "magnetic_order": "none"}, "notes_on_the_results": {"notes": ["Part of Pb 6p lies far down, among the s bands, which pull its lower mark down to −14.1 eV, and can pull its centre too, which comes out at −3.82 eV, so neither is given as a value.", "Part of In 5p lies far down, among the s bands, which pull its lower mark down to −14.0 eV, and can pull its centre too, which comes out at −7.38 eV, so neither is given as a value.", "The highest energy at which K 3p holds most of the states is −11.40 eV, and the next band begins 4.80 eV above that."]}, "run_times": {"this_property": ["Our DFT code, r²SCAN+rVV10 single point with density of states (18 atoms, 48 k-points, 405-point k-mesh for the density of states): 25 s on 16 vCPUs (AMD EPYC)."]}}